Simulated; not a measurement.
{"material": "amorphous Be₀.₇Ta₀.₃O₁.₄₅ on 4H-SiC", "family": "amorphous insulators on GaN and silicon carbide", "design": {"channel": "4H-SiC", "host": "Be", "guest": "Ta", "share": 0.3, "nitrogen": 0}, "what": "one periodic stack of amorphous Be₀.₇Ta₀.₃O₁.₄₅ and 4H-SiC(0001), with two interfaces", "formula": "Be33Ta14C120H24O80Si120", "method": "Quenched from the melt with the learned potential PET-MAD, and partly relaxed in r²SCAN with the channel's inner planes held. The barriers use this stack's line-up, HSE06 edges for the channel, and dielectric-dependent PBE0 edges for the vibrating glass. The channel is two mirrored halves, whose backs are capped with hydrogen and face each other across a gap.", "check_against_measurements": {"summary": "Barriers for holes were compared with 18 photoemission values from three groups, mostly of simple oxides on GaN. A change of insulator within one group's values was 0.63 eV off, against 1.03 eV for predicting no change, but among the metal oxides alone it was hardly better than predicting no change. Barriers for electrons failed the same check (1.6 eV off, no better than no change), and oxynitrides, the interface's own dipole and the other properties are unchecked.", "properties": {"barrier for holes": {"bar": "missed, with an error in a change of 0.63 eV, where 0.5 was allowed and predicting no change gives 1.03", "least_change_taken_as_resolved": "0.65 eV"}}, "failed": {"barrier for electrons": "an error in a change of 1.63 eV, against a bar of 0.50 and 1.60 for predicting no change"}}, "known_limit": "Against 12 measured cases on GaN and SiC, ten of this method's conduction edges were within about 0.8 eV, as often high as low. MgO's was about 3 eV too low, and that of an oxide of Al and Ti 1.5 eV too high. So a change in the barrier for electrons between insulators was no better than predicting none.", "caveats": ["By our own rule, a cell is partly crystallised if its cations' strongest Bragg peak is over half a perfect crystal's. Glassy ones have 0.15 to 0.4 of it, and some lie between.", "The hybrid's gaps of these glasses can miss those of real films by about 2 eV either way. Silica's is 9.9 eV against a measured 8.9 (Afanas'ev and Stesmans, 2000), and MgO's barriers on GaN are 2.3 eV for holes and 0.1 for electrons, against a measured 1.2 and 2.8 (Supardan and colleagues, 2019)."], "quench_ps": 13.8, "partly_crystallised": false, "strongest_bragg_peak_of_the_cations": 0.221, "barriers_ev": {"electrons": 0.556, "holes": 2.814}, "r2scan_gap_at_one_k_point_ev": 2.247, "largest_force_left_ev_angstrom": 0.055, "structure_from_learned_potential": {"lattice_angstrom": [[9.228, 5.328, 0.0], [-9.228, 5.328, 0.0], [0.0, 0.0, 44.543]], "sites_fractional": [["Si", 0.9974, 0.5089, 0.6157], ["Si", 0.1654, 0.8362, 0.6165], ["Si", 0.9977, 0.9998, 0.6121], ["Si", 0.1616, 0.331, 0.6159], ["Si", 0.3329, 0.6681, 0.6133], ["Si", 0.3353, 0.1717, 0.6192], ["Si", 0.5036, 0.5011, 0.6151], ["Si", 0.6646, 0.8333, 0.6144], ["Si", 0.5032, 0.998, 0.6165], ["Si", 0.6699, 0.3307, 0.6159], ["Si", 0.8335, 0.6729, 0.6145], ["Si", 0.8315, 0.1649, 0.6153], ["C", 0.1662, 0.6688, 0.6012], ["C", 0.3357, 0.0028, 0.6038], ["C", 0.1677, 0.1681, 0.6016], ["C", 0.3314, 0.4977, 0.6022], ["C", 0.4999, 0.8334, 0.6003], ["C", 0.5023, 0.3327, 0.6023], ["C", 0.6668, 0.6693, 0.6004], ["C", 0.8304, 0.0001, 0.5998], ["C", 0.666, 0.1646, 0.6009], ["C", 0.8301, 0.5027, 0.6011], ["C", 0.0008, 0.8351, 0.5997], ["C", 0.9975, 0.3372, 0.6024], ["Si", 0.1662, 0.667, 0.5588], ["Si", 0.3339, 0.001, 0.5601], ["Si", 0.1677, 0.1672, 0.559], ["Si", 0.3326, 0.499, 0.5591], ["Si", 0.5003, 0.8339, 0.5584], ["Si", 0.5004, 0.3326, 0.5595], ["Si", 0.667, 0.6672, 0.5585], ["Si", 0.8322, 0.9999, 0.5581], ["Si", 0.6662, 0.166, 0.5589], ["Si", 0.8323, 0.5003, 0.5588], ["Si", 0.0003, 0.8334, 0.5582], ["Si", 0.9994, 0.3342, 0.5593], ["C", 0.1667, 0.5, 0.5447], ["C", 0.3333, 0.8333, 0.5447], ["C", 0.1667, 1.0, 0.5447], ["C", 0.3333, 0.3333, 0.5447], ["C", 0.5, 0.6667, 0.5447], ["C", 0.5, 0.1667, 0.5447], ["C", 0.6667, 0.5, 0.5447], ["C", 0.8333, 0.8333, 0.5447], ["C", 0.6667, 1.0, 0.5447], ["C", 0.8333, 0.3333, 0.5447], ["C", 0.0, 0.6667, 0.5447], ["C", 0.0, 0.1667, 0.5447], ["Si", 0.1667, 0.5, 0.5022], ["Si", 0.3333, 0.8333, 0.5022], ["Si", 0.1667, 1.0, 0.5022], ["Si", 0.3333, 0.3333, 0.5022], ["Si", 0.5, 0.6667, 0.5022], ["Si", 0.5, 0.1667, 0.5022], ["Si", 0.6667, 0.5, 0.5022], ["Si", 0.8333, 0.8333, 0.5022], ["Si", 0.6667, 1.0, 0.5022], ["Si", 0.8333, 0.3333, 0.5022], ["Si", 0.0, 0.6667, 0.5022], ["Si", 0.0, 0.1667, 0.5022], ["C", 0.1667, 0.6667, 0.488], ["C", 0.3333, 0.0, 0.488], ["C", 0.1667, 0.1667, 0.488], ["C", 0.3333, 0.5, 0.488], ["C", 0.5, 0.8333, 0.488], ["C", 0.5, 0.3333, 0.488], ["C", 0.6667, 0.6667, 0.488], ["C", 0.8333, 0.0, 0.488], ["C", 0.6667, 0.1667, 0.488], ["C", 0.8333, 0.5, 0.488], ["C", 0.0, 0.8333, 0.488], ["C", 0.0, 0.3333, 0.488], ["Si", 0.1667, 0.6667, 0.4456], ["Si", 0.3333, 0.0, 0.4456], ["Si", 0.1667, 0.1667, 0.4456], ["Si", 0.3333, 0.5, 0.4456], ["Si", 0.5, 0.8333, 0.4456], ["Si", 0.5, 0.3333, 0.4456], ["Si", 0.6667, 0.6667, 0.4456], ["Si", 0.8333, 0.0, 0.4456], ["Si", 0.6667, 0.1667, 0.4456], ["Si", 0.8333, 0.5, 0.4456], ["Si", 0.0, 0.8333, 0.4456], ["Si", 0.0, 0.3333, 0.4456], ["C", 1.0, 0.5, 0.4316], ["C", 0.1667, 0.8333, 0.4316], ["C", 0.0, 0.0, 0.4316], ["C", 0.1667, 0.3333, 0.4316], ["C", 0.3333, 0.6667, 0.4316], ["C", 0.3333, 0.1667, 0.4316], ["C", 0.5, 0.5, 0.4316], ["C", 0.6667, 0.8333, 0.4316], ["C", 0.5, 1.0, 0.4316], ["C", 0.6667, 0.3333, 0.4316], ["C", 0.8333, 0.6667, 0.4316], ["C", 0.8333, 0.1667, 0.4316], ["Si", 1.0, 0.5, 0.3891], ["Si", 0.1667, 0.8333, 0.3891], ["Si", 0.0, 0.0, 0.3891], ["Si", 0.1667, 0.3333, 0.3891], ["Si", 0.3333, 0.6667, 0.3891], ["Si", 0.3333, 0.1667, 0.3891], ["Si", 0.5, 0.5, 0.3891], ["Si", 0.6667, 0.8333, 0.3891], ["Si", 0.5, 1.0, 0.3891], ["Si", 0.6667, 0.3333, 0.3891], ["Si", 0.8333, 0.6667, 0.3891], ["Si", 0.8333, 0.1667, 0.3891], ["C", 0.1667, 0.6667, 0.375], ["C", 0.3333, 0.0, 0.375], ["C", 0.1667, 0.1667, 0.375], ["C", 0.3333, 0.5, 0.375], ["C", 0.5, 0.8333, 0.375], ["C", 0.5, 0.3333, 0.375], ["C", 0.6667, 0.6667, 0.375], ["C", 0.8333, 0.0, 0.375], ["C", 0.6667, 0.1667, 0.375], ["C", 0.8333, 0.5, 0.375], ["C", 0.0, 0.8333, 0.375], ["C", 0.0, 0.3333, 0.375], ["H", 0.1667, 0.6667, 0.3509], ["H", 0.3333, 0.0, 0.3509], ["H", 0.1667, 0.1667, 0.3509], ["H", 0.3333, 0.5, 0.3509], ["H", 0.5, 0.8333, 0.3509], ["H", 0.5, 0.3333, 0.3509], ["H", 0.6667, 0.6667, 0.3509], ["H", 0.8333, 0.0, 0.3509], ["H", 0.6667, 0.1667, 0.3509], ["H", 0.8333, 0.5, 0.3509], ["H", 0.0, 0.8333, 0.3509], ["H", 0.0, 0.3333, 0.3509], ["Si", 0.0031, 0.5018, 0.9991], ["Si", 0.1717, 0.8456, 0.9984], ["Si", 0.9985, 0.0069, 0.9983], ["Si", 0.1643, 0.3376, 0.9993], ["Si", 0.3364, 0.6704, 0.0005], ["Si", 0.3382, 0.1725, 0.0011], ["Si", 0.4986, 0.4977, 0.9986], ["Si", 0.6681, 0.8363, 0.9991], ["Si", 0.5029, 0.0084, 0.0021], ["Si", 0.6702, 0.3392, 0.0018], ["Si", 0.8336, 0.6647, 0.9975], ["Si", 0.8313, 0.1709, 0.0016], ["C", 0.1685, 0.6726, 0.0123], ["C", 0.335, 0.0046, 0.0153], ["C", 0.1687, 0.1717, 0.013], ["C", 0.3335, 0.5022, 0.0137], ["C", 0.5015, 0.8374, 0.0137], ["C", 0.5031, 0.3373, 0.0152], ["C", 0.6669, 0.6679, 0.0123], ["C", 0.831, 0.0023, 0.014], ["C", 0.6675, 0.1715, 0.0159], ["C", 0.8381, 0.5035, 0.0142], ["C", 0.9996, 0.8366, 0.0118], ["C", 0.9998, 0.3354, 0.015], ["Si", 0.1666, 0.6677, 0.0558], ["Si", 0.3332, 0.0005, 0.057], ["Si", 0.1668, 0.1676, 0.056], ["Si", 0.3333, 0.5, 0.0562], ["Si", 0.5003, 0.8337, 0.0565], ["Si", 0.5005, 0.3342, 0.0569], ["Si", 0.6668, 0.6668, 0.0555], ["Si", 0.8328, 1.0, 0.0564], ["Si", 0.6668, 0.1677, 0.0575], ["Si", 0.8346, 0.5008, 0.0564], ["Si", 0.9997, 0.8337, 0.0553], ["Si", 0.0, 0.3338, 0.0568], ["C", 0.1667, 0.5, 0.0705], ["C", 0.3333, 0.8333, 0.0705], ["C", 0.1667, 1.0, 0.0705], ["C", 0.3333, 0.3333, 0.0705], ["C", 0.5, 0.6667, 0.0705], ["C", 0.5, 0.1667, 0.0705], ["C", 0.6667, 0.5, 0.0705], ["C", 0.8333, 0.8333, 0.0705], ["C", 0.6667, 1.0, 0.0705], ["C", 0.8333, 0.3333, 0.0705], ["C", 0.0, 0.6667, 0.0705], ["C", 0.0, 0.1667, 0.0705], ["Si", 0.1667, 0.5, 0.1131], ["Si", 0.3333, 0.8333, 0.1131], ["Si", 0.1667, 1.0, 0.1131], ["Si", 0.3333, 0.3333, 0.1131], ["Si", 0.5, 0.6667, 0.1131], ["Si", 0.5, 0.1667, 0.1131], ["Si", 0.6667, 0.5, 0.1131], ["Si", 0.8333, 0.8333, 0.1131], ["Si", 0.6667, 1.0, 0.1131], ["Si", 0.8333, 0.3333, 0.1131], ["Si", 0.0, 0.6667, 0.1131], ["Si", 0.0, 0.1667, 0.1131], ["C", 0.1667, 0.6667, 0.1272], ["C", 0.3333, 0.0, 0.1272], ["C", 0.1667, 0.1667, 0.1272], ["C", 0.3333, 0.5, 0.1272], ["C", 0.5, 0.8333, 0.1272], ["C", 0.5, 0.3333, 0.1272], ["C", 0.6667, 0.6667, 0.1272], ["C", 0.8333, 0.0, 0.1272], ["C", 0.6667, 0.1667, 0.1272], ["C", 0.8333, 0.5, 0.1272], ["C", 0.0, 0.8333, 0.1272], ["C", 0.0, 0.3333, 0.1272], ["Si", 0.1667, 0.6667, 0.1696], ["Si", 0.3333, 0.0, 0.1696], ["Si", 0.1667, 0.1667, 0.1696], ["Si", 0.3333, 0.5, 0.1696], ["Si", 0.5, 0.8333, 0.1696], ["Si", 0.5, 0.3333, 0.1696], ["Si", 0.6667, 0.6667, 0.1696], ["Si", 0.8333, 0.0, 0.1696], ["Si", 0.6667, 0.1667, 0.1696], ["Si", 0.8333, 0.5, 0.1696], ["Si", 0.0, 0.8333, 0.1696], ["Si", 0.0, 0.3333, 0.1696], ["C", 1.0, 0.5, 0.1836], ["C", 0.1667, 0.8333, 0.1836], ["C", 0.0, 0.0, 0.1836], ["C", 0.1667, 0.3333, 0.1836], ["C", 0.3333, 0.6667, 0.1836], ["C", 0.3333, 0.1667, 0.1836], ["C", 0.5, 0.5, 0.1836], ["C", 0.6667, 0.8333, 0.1836], ["C", 0.5, 1.0, 0.1836], ["C", 0.6667, 0.3333, 0.1836], ["C", 0.8333, 0.6667, 0.1836], ["C", 0.8333, 0.1667, 0.1836], ["Si", 1.0, 0.5, 0.2261], ["Si", 0.1667, 0.8333, 0.2261], ["Si", 0.0, 0.0, 0.2261], ["Si", 0.1667, 0.3333, 0.2261], ["Si", 0.3333, 0.6667, 0.2261], ["Si", 0.3333, 0.1667, 0.2261], ["Si", 0.5, 0.5, 0.2261], ["Si", 0.6667, 0.8333, 0.2261], ["Si", 0.5, 1.0, 0.2261], ["Si", 0.6667, 0.3333, 0.2261], ["Si", 0.8333, 0.6667, 0.2261], ["Si", 0.8333, 0.1667, 0.2261], ["C", 0.1667, 0.6667, 0.2403], ["C", 0.3333, 0.0, 0.2403], ["C", 0.1667, 0.1667, 0.2403], ["C", 0.3333, 0.5, 0.2403], ["C", 0.5, 0.8333, 0.2403], ["C", 0.5, 0.3333, 0.2403], ["C", 0.6667, 0.6667, 0.2403], ["C", 0.8333, 0.0, 0.2403], ["C", 0.6667, 0.1667, 0.2403], ["C", 0.8333, 0.5, 0.2403], ["C", 0.0, 0.8333, 0.2403], ["C", 0.0, 0.3333, 0.2403], ["H", 0.1667, 0.6667, 0.2643], ["H", 0.3333, 0.0, 0.2643], ["H", 0.1667, 0.1667, 0.2643], ["H", 0.3333, 0.5, 0.2643], ["H", 0.5, 0.8333, 0.2643], ["H", 0.5, 0.3333, 0.2643], ["H", 0.6667, 0.6667, 0.2643], ["H", 0.8333, 0.0, 0.2643], ["H", 0.6667, 0.1667, 0.2643], ["H", 0.8333, 0.5, 0.2643], ["H", 0.0, 0.8333, 0.2643], ["H", 0.0, 0.3333, 0.2643], ["O", 0.0974, 0.729, 0.9162], ["Be", 0.777, 0.492, 0.9453], ["Ta", 0.8908, 0.9408, 0.8322], ["Ta", 0.3919, 0.5301, 0.7314], ["Be", 0.1367, 0.8763, 0.929], ["O", 0.0032, 0.0352, 0.8661], ["O", 0.2905, 0.0226, 0.8231], ["O", 0.1642, 0.1627, 0.7035], ["O", 0.2495, 0.1737, 0.7693], ["O", 0.9783, 0.5336, 0.6519], ["O", 0.4744, 0.4486, 0.765], ["O", 0.6613, 0.1559, 0.7025], ["O", 0.7489, 0.2311, 0.8063], ["Be", 0.9809, 0.6095, 0.7871], ["Be", 0.3579, 0.0308, 0.9512], ["O", 0.7019, 0.8808, 0.8098], ["Be", 0.9564, 0.5615, 0.7192], ["O", 0.3773, 0.0143, 0.9165], ["Be", 0.8419, 0.4194, 0.6694], ["Ta", 0.0395, 0.4095, 0.7685], ["O", 0.8197, 0.7531, 0.8425], ["Be", 0.9694, 0.3179, 0.9501], ["O", 0.5185, 0.5122, 0.6505], ["O", 0.9285, 0.3097, 0.9144], ["O", 0.9788, 0.7027, 0.7026], ["O", 0.5344, 0.3196, 0.8046], ["O", 0.6182, 0.2624, 0.753], ["Be", 0.5111, 0.9936, 0.9183], ["O", 0.511, 0.1673, 0.8625], ["O", 0.4808, 0.6984, 0.7591], ["Be", 0.8272, 0.8382, 0.6627], ["Be", 0.3841, 0.3113, 0.7891], ["Be", 0.0007, 0.7033, 0.666], ["O", 0.6269, 0.0321, 0.7614], ["O", 0.6677, 0.8281, 0.6522], ["Ta", 0.6681, 0.3026, 0.8393], ["O", 0.8259, 0.1549, 0.6524], ["O", 0.0512, 0.5177, 0.8036], ["O", 0.9319, 0.2097, 0.7059], ["Be", 0.4912, 0.1716, 0.9034], ["Be", 0.8251, 0.2668, 0.7153], ["O", 0.984, 0.0251, 0.9636], ["Be", 0.214, 0.1103, 0.7335], ["O", 0.826, 0.6344, 0.9618], ["O", 0.7998, 0.8786, 0.7526], ["O", 0.6777, 0.3384, 0.9642], ["Be", 0.4915, 0.7717, 0.9467], ["Ta", 0.0287, 0.5507, 0.9025], ["Be", 0.3778, 0.3071, 0.8915], ["O", 0.3674, 0.1317, 0.7147], ["O", 0.3191, 0.6166, 0.705], ["O", 0.343, 0.6648, 0.9627], ["O", 0.1448, 0.3555, 0.9628], ["Ta", 0.6432, 0.8688, 0.7709], ["O", 0.1885, 0.5163, 0.9143], ["O", 0.5135, 0.0377, 0.9654], ["O", 0.142, 0.8227, 0.6521], ["Ta", 0.4908, 0.0687, 0.7293], ["Ta", 0.0141, 0.15, 0.679], ["O", 0.3557, 0.4382, 0.8854], ["O", 0.1027, 0.3452, 0.8636], ["Be", 0.4541, 0.3269, 0.9471], ["O", 0.8477, 0.7016, 0.6515], ["O", 0.455, 0.8934, 0.7092], ["O", 0.2834, 0.1705, 0.8726], ["O", 0.8591, 0.2799, 0.752], ["Ta", 0.3371, 0.4704, 0.8434], ["O", 0.3374, 0.1899, 0.6549], ["Be", 0.0032, 0.0431, 0.9299], ["Ta", 0.1997, 0.9651, 0.7867], ["Be", 0.7049, 0.9245, 0.9299], ["Be", 0.137, 0.0847, 0.8898], ["O", 0.8662, 0.4209, 0.7028], ["O", 0.353, 0.9762, 0.7623], ["O", 0.6962, 0.3131, 0.6524], ["O", 0.8087, 0.518, 0.7945], ["O", 0.2749, 0.324, 0.8127], ["O", 0.7603, 0.6093, 0.7421], ["Be", 0.8707, 0.1992, 0.8156], ["Be", 0.3321, 0.2244, 0.6888], ["O", 0.5686, 0.6715, 0.7009], ["Ta", 0.9077, 0.8051, 0.7274], ["O", 0.8219, 0.4661, 0.9136], ["O", 0.8763, 0.9002, 0.6961], ["O", 0.4813, 0.3061, 0.9142], ["O", 0.3505, 0.6887, 0.6499], ["Be", 0.6663, 0.1858, 0.9525], ["O", 0.9688, 0.9906, 0.6486], ["O", 0.0162, 0.5655, 0.7513], ["O", 0.8434, 0.0205, 0.9125], ["O", 0.0412, 0.0188, 0.8035], ["O", 0.65, 0.8346, 0.962], ["O", 0.4838, 0.4675, 0.9628], ["O", 0.0466, 0.5805, 0.8621], ["O", 0.8415, 0.0956, 0.8422], ["Be", 0.6712, 0.1433, 0.6667], ["O", 0.6376, 0.167, 0.9169], ["O", 0.0157, 0.4878, 0.9619], ["O", 0.5333, 0.9939, 0.6531], ["O", 0.2046, 0.4247, 0.7497], ["O", 0.0666, 0.7742, 0.7917], ["O", 0.1337, 0.306, 0.6528], ["O", 0.0888, 0.9746, 0.9156], ["Be", 0.1321, 0.1958, 0.7956], ["O", 0.8196, 0.1907, 0.9648], ["Be", 0.7761, 0.3023, 0.903], ["Be", 0.1946, 0.384, 0.8977], ["Be", 0.6854, 0.6021, 0.8446], ["Ta", 0.9382, 0.1813, 0.8819], ["O", 0.5447, 0.8711, 0.9191], ["Be", 0.3493, 0.1075, 0.8521], ["Ta", 0.6535, 0.4433, 0.7688], ["O", 0.2057, 0.89, 0.9626], ["O", 0.0083, 0.2453, 0.7952], ["Ta", 0.4795, 0.7753, 0.6814], ["O", 0.1074, 0.2131, 0.9083], ["O", 0.2853, 0.6058, 0.8352], ["O", 0.088, 0.9426, 0.7429], ["Be", 0.2024, 0.5183, 0.9492], ["Be", 0.1264, 0.5702, 0.835], ["O", 0.3607, 0.1758, 0.9643], ["Be", 0.5219, 0.5244, 0.6827], ["Be", 0.7159, 0.2021, 0.7715], ["O", 0.4162, 0.4011, 0.7039], ["O", 0.5312, 0.5696, 0.8358], ["O", 0.7022, 0.4737, 0.8542], ["O", 0.7973, 0.2807, 0.8673]]}, "structure_after_r2scan": {"lattice_angstrom": [[9.228, 5.328, 0.0], [-9.228, 5.328, 0.0], [0.0, 0.0, 44.543]], "sites_fractional": [["Si", 0.9982, 0.5055, 0.6148], ["Si", 0.1643, 0.8332, 0.6165], ["Si", 0.9958, 0.9964, 0.6125], ["Si", 0.1619, 0.3304, 0.6158], ["Si", 0.332, 0.6674, 0.6133], ["Si", 0.3335, 0.1668, 0.6187], ["Si", 0.499, 0.5, 0.6158], ["Si", 0.6632, 0.8305, 0.6151], ["Si", 0.5021, 0.0001, 0.6159], ["Si", 0.6702, 0.3299, 0.6161], ["Si", 0.8325, 0.6678, 0.6141], ["Si", 0.8307, 0.1648, 0.6151], ["C", 0.1661, 0.6676, 0.6009], ["C", 0.3331, 0.0003, 0.6032], ["C", 0.1658, 0.1657, 0.6021], ["C", 0.3301, 0.497, 0.6019], ["C", 0.4997, 0.8328, 0.6008], ["C", 0.5013, 0.3326, 0.6033], ["C", 0.6648, 0.6659, 0.601], ["C", 0.8294, 0.9981, 0.6006], ["C", 0.6664, 0.1655, 0.6003], ["C", 0.8305, 0.5002, 0.6008], ["C", 0.9994, 0.833, 0.6], ["C", 0.9982, 0.3352, 0.6022], ["Si", 0.1664, 0.6669, 0.5587], ["Si", 0.3332, 0.0002, 0.5599], ["Si", 0.1671, 0.1665, 0.5591], ["Si", 0.3323, 0.4989, 0.559], ["Si", 0.5005, 0.8337, 0.5586], ["Si", 0.5005, 0.3328, 0.5598], ["Si", 0.6664, 0.6665, 0.5587], ["Si", 0.8317, 0.9993, 0.5584], ["Si", 0.6665, 0.1665, 0.5586], ["Si", 0.8322, 0.4997, 0.5586], ["Si", 0.0002, 0.8333, 0.5583], ["Si", 0.9996, 0.3339, 0.5591], ["C", 0.1667, 0.5, 0.5447], ["C", 0.3333, 0.8333, 0.5447], ["C", 0.1667, 1.0, 0.5447], ["C", 0.3333, 0.3333, 0.5447], ["C", 0.5, 0.6667, 0.5447], ["C", 0.5, 0.1667, 0.5447], ["C", 0.6667, 0.5, 0.5447], ["C", 0.8333, 0.8333, 0.5447], ["C", 0.6667, 1.0, 0.5447], ["C", 0.8333, 0.3333, 0.5447], ["C", 0.0, 0.6667, 0.5447], ["C", 0.0, 0.1667, 0.5447], ["Si", 0.1667, 0.5, 0.5022], ["Si", 0.3333, 0.8333, 0.5022], ["Si", 0.1667, 1.0, 0.5022], ["Si", 0.3333, 0.3333, 0.5022], ["Si", 0.5, 0.6667, 0.5022], ["Si", 0.5, 0.1667, 0.5022], ["Si", 0.6667, 0.5, 0.5022], ["Si", 0.8333, 0.8333, 0.5022], ["Si", 0.6667, 1.0, 0.5022], ["Si", 0.8333, 0.3333, 0.5022], ["Si", 0.0, 0.6667, 0.5022], ["Si", 0.0, 0.1667, 0.5022], ["C", 0.1667, 0.6667, 0.488], ["C", 0.3333, 0.0, 0.488], ["C", 0.1667, 0.1667, 0.488], ["C", 0.3333, 0.5, 0.488], ["C", 0.5, 0.8333, 0.488], ["C", 0.5, 0.3333, 0.488], ["C", 0.6667, 0.6667, 0.488], ["C", 0.8333, 0.0, 0.488], ["C", 0.6667, 0.1667, 0.488], ["C", 0.8333, 0.5, 0.488], ["C", 0.0, 0.8333, 0.488], ["C", 0.0, 0.3333, 0.488], ["Si", 0.1667, 0.6667, 0.4456], ["Si", 0.3333, 0.0, 0.4456], ["Si", 0.1667, 0.1667, 0.4456], ["Si", 0.3333, 0.5, 0.4456], ["Si", 0.5, 0.8333, 0.4456], ["Si", 0.5, 0.3333, 0.4456], ["Si", 0.6667, 0.6667, 0.4456], ["Si", 0.8333, 0.0, 0.4456], ["Si", 0.6667, 0.1667, 0.4456], ["Si", 0.8333, 0.5, 0.4456], ["Si", 0.0, 0.8333, 0.4456], ["Si", 0.0, 0.3333, 0.4456], ["C", 1.0, 0.5, 0.4316], ["C", 0.1667, 0.8333, 0.4316], ["C", 0.0, 0.0, 0.4316], ["C", 0.1667, 0.3333, 0.4316], ["C", 0.3333, 0.6667, 0.4316], ["C", 0.3333, 0.1667, 0.4316], ["C", 0.5, 0.5, 0.4316], ["C", 0.6667, 0.8333, 0.4316], ["C", 0.5, 1.0, 0.4316], ["C", 0.6667, 0.3333, 0.4316], ["C", 0.8333, 0.6667, 0.4316], ["C", 0.8333, 0.1667, 0.4316], ["Si", 1.0, 0.5, 0.3891], ["Si", 0.1667, 0.8333, 0.3891], ["Si", 0.0, 0.0, 0.3891], ["Si", 0.1667, 0.3333, 0.3891], ["Si", 0.3333, 0.6667, 0.3891], ["Si", 0.3333, 0.1667, 0.3891], ["Si", 0.5, 0.5, 0.3891], ["Si", 0.6667, 0.8333, 0.3891], ["Si", 0.5, 1.0, 0.3891], ["Si", 0.6667, 0.3333, 0.3891], ["Si", 0.8333, 0.6667, 0.3891], ["Si", 0.8333, 0.1667, 0.3891], ["C", 0.1667, 0.6667, 0.375], ["C", 0.3333, 0.0, 0.375], ["C", 0.1667, 0.1667, 0.375], ["C", 0.3333, 0.5, 0.375], ["C", 0.5, 0.8333, 0.375], ["C", 0.5, 0.3333, 0.375], ["C", 0.6667, 0.6667, 0.375], ["C", 0.8333, 0.0, 0.375], ["C", 0.6667, 0.1667, 0.375], ["C", 0.8333, 0.5, 0.375], ["C", 0.0, 0.8333, 0.375], ["C", 0.0, 0.3333, 0.375], ["H", 0.1667, 0.6667, 0.3509], ["H", 0.3333, 0.0, 0.3509], ["H", 0.1667, 0.1667, 0.3509], ["H", 0.3333, 0.5, 0.3509], ["H", 0.5, 0.8333, 0.3509], ["H", 0.5, 0.3333, 0.3509], ["H", 0.6667, 0.6667, 0.3509], ["H", 0.8333, 0.0, 0.3509], ["H", 0.6667, 0.1667, 0.3509], ["H", 0.8333, 0.5, 0.3509], ["H", 0.0, 0.8333, 0.3509], ["H", 0.0, 0.3333, 0.3509], ["Si", 0.9957, 0.4963, 0.9994], ["Si", 0.1728, 0.8411, 0.9979], ["Si", 0.0011, 0.0041, 0.9981], ["Si", 0.1632, 0.3359, 0.0001], ["Si", 0.3351, 0.6648, 0.0005], ["Si", 0.3383, 0.1694, 0.0012], ["Si", 0.4976, 0.4934, 0.9984], ["Si", 0.6688, 0.8325, 0.9993], ["Si", 0.5032, 0.0045, 0.0025], ["Si", 0.6691, 0.3354, 0.0019], ["Si", 0.8345, 0.6617, 0.9974], ["Si", 0.8307, 0.1664, 0.0016], ["C", 0.1667, 0.6673, 0.0115], ["C", 0.335, 0.0015, 0.0153], ["C", 0.169, 0.17, 0.0129], ["C", 0.3335, 0.499, 0.0139], ["C", 0.501, 0.8335, 0.0135], ["C", 0.5026, 0.3343, 0.0152], ["C", 0.6667, 0.6645, 0.012], ["C", 0.8327, 0.9993, 0.0135], ["C", 0.6677, 0.1683, 0.016], ["C", 0.835, 0.5003, 0.015], ["C", 0.0012, 0.8345, 0.0115], ["C", 0.998, 0.3324, 0.015], ["Si", 0.1661, 0.6667, 0.0556], ["Si", 0.3332, 0.0002, 0.057], ["Si", 0.1671, 0.1674, 0.056], ["Si", 0.3334, 0.4994, 0.0563], ["Si", 0.5001, 0.833, 0.0565], ["Si", 0.5006, 0.3338, 0.0569], ["Si", 0.6668, 0.6659, 0.0554], ["Si", 0.8331, 0.9994, 0.0562], ["Si", 0.6669, 0.1673, 0.0575], ["Si", 0.8337, 0.5001, 0.0567], ["Si", 0.0001, 0.8333, 0.0551], ["Si", 0.9994, 0.3331, 0.0568], ["C", 0.1667, 0.5, 0.0705], ["C", 0.3333, 0.8333, 0.0705], ["C", 0.1667, 1.0, 0.0705], ["C", 0.3333, 0.3333, 0.0705], ["C", 0.5, 0.6667, 0.0705], ["C", 0.5, 0.1667, 0.0705], ["C", 0.6667, 0.5, 0.0705], ["C", 0.8333, 0.8333, 0.0705], ["C", 0.6667, 1.0, 0.0705], ["C", 0.8333, 0.3333, 0.0705], ["C", 0.0, 0.6667, 0.0705], ["C", 0.0, 0.1667, 0.0705], ["Si", 0.1667, 0.5, 0.1131], ["Si", 0.3333, 0.8333, 0.1131], ["Si", 0.1667, 1.0, 0.1131], ["Si", 0.3333, 0.3333, 0.1131], ["Si", 0.5, 0.6667, 0.1131], ["Si", 0.5, 0.1667, 0.1131], ["Si", 0.6667, 0.5, 0.1131], ["Si", 0.8333, 0.8333, 0.1131], ["Si", 0.6667, 1.0, 0.1131], ["Si", 0.8333, 0.3333, 0.1131], ["Si", 0.0, 0.6667, 0.1131], ["Si", 0.0, 0.1667, 0.1131], ["C", 0.1667, 0.6667, 0.1272], ["C", 0.3333, 0.0, 0.1272], ["C", 0.1667, 0.1667, 0.1272], ["C", 0.3333, 0.5, 0.1272], ["C", 0.5, 0.8333, 0.1272], ["C", 0.5, 0.3333, 0.1272], ["C", 0.6667, 0.6667, 0.1272], ["C", 0.8333, 0.0, 0.1272], ["C", 0.6667, 0.1667, 0.1272], ["C", 0.8333, 0.5, 0.1272], ["C", 0.0, 0.8333, 0.1272], ["C", 0.0, 0.3333, 0.1272], ["Si", 0.1667, 0.6667, 0.1696], ["Si", 0.3333, 0.0, 0.1696], ["Si", 0.1667, 0.1667, 0.1696], ["Si", 0.3333, 0.5, 0.1696], ["Si", 0.5, 0.8333, 0.1696], ["Si", 0.5, 0.3333, 0.1696], ["Si", 0.6667, 0.6667, 0.1696], ["Si", 0.8333, 0.0, 0.1696], ["Si", 0.6667, 0.1667, 0.1696], ["Si", 0.8333, 0.5, 0.1696], ["Si", 0.0, 0.8333, 0.1696], ["Si", 0.0, 0.3333, 0.1696], ["C", 1.0, 0.5, 0.1836], ["C", 0.1667, 0.8333, 0.1836], ["C", 0.0, 0.0, 0.1836], ["C", 0.1667, 0.3333, 0.1836], ["C", 0.3333, 0.6667, 0.1836], ["C", 0.3333, 0.1667, 0.1836], ["C", 0.5, 0.5, 0.1836], ["C", 0.6667, 0.8333, 0.1836], ["C", 0.5, 1.0, 0.1836], ["C", 0.6667, 0.3333, 0.1836], ["C", 0.8333, 0.6667, 0.1836], ["C", 0.8333, 0.1667, 0.1836], ["Si", 1.0, 0.5, 0.2261], ["Si", 0.1667, 0.8333, 0.2261], ["Si", 0.0, 0.0, 0.2261], ["Si", 0.1667, 0.3333, 0.2261], ["Si", 0.3333, 0.6667, 0.2261], ["Si", 0.3333, 0.1667, 0.2261], ["Si", 0.5, 0.5, 0.2261], ["Si", 0.6667, 0.8333, 0.2261], ["Si", 0.5, 1.0, 0.2261], ["Si", 0.6667, 0.3333, 0.2261], ["Si", 0.8333, 0.6667, 0.2261], ["Si", 0.8333, 0.1667, 0.2261], ["C", 0.1667, 0.6667, 0.2403], ["C", 0.3333, 0.0, 0.2403], ["C", 0.1667, 0.1667, 0.2403], ["C", 0.3333, 0.5, 0.2403], ["C", 0.5, 0.8333, 0.2403], ["C", 0.5, 0.3333, 0.2403], ["C", 0.6667, 0.6667, 0.2403], ["C", 0.8333, 0.0, 0.2403], ["C", 0.6667, 0.1667, 0.2403], ["C", 0.8333, 0.5, 0.2403], ["C", 0.0, 0.8333, 0.2403], ["C", 0.0, 0.3333, 0.2403], ["H", 0.1667, 0.6667, 0.2643], ["H", 0.3333, 0.0, 0.2643], ["H", 0.1667, 0.1667, 0.2643], ["H", 0.3333, 0.5, 0.2643], ["H", 0.5, 0.8333, 0.2643], ["H", 0.5, 0.3333, 0.2643], ["H", 0.6667, 0.6667, 0.2643], ["H", 0.8333, 0.0, 0.2643], ["H", 0.6667, 0.1667, 0.2643], ["H", 0.8333, 0.5, 0.2643], ["H", 0.0, 0.8333, 0.2643], ["H", 0.0, 0.3333, 0.2643], ["O", 0.1225, 0.7239, 0.9132], ["Be", 0.8233, 0.4889, 0.9484], ["Ta", 0.8902, 0.9122, 0.8331], ["Ta", 0.4003, 0.4905, 0.7323], ["Be", 0.1865, 0.8815, 0.9246], ["O", 0.0041, 0.0119, 0.8667], ["O", 0.2923, 0.9954, 0.8227], ["O", 0.1674, 0.1383, 0.7039], ["O", 0.2476, 0.134, 0.7688], ["O", 0.9821, 0.5247, 0.6514], ["O", 0.4733, 0.4076, 0.7656], ["O", 0.6596, 0.1344, 0.7024], ["O", 0.7456, 0.1941, 0.8054], ["Be", 0.9812, 0.5697, 0.7869], ["Be", 0.3656, 0.027, 0.9529], ["O", 0.7034, 0.8542, 0.8094], ["Be", 0.9642, 0.5287, 0.7182], ["O", 0.3768, 0.9995, 0.9174], ["Be", 0.8505, 0.4009, 0.6683], ["Ta", 0.0397, 0.3717, 0.7674], ["O", 0.8127, 0.7248, 0.8443], ["Be", 0.9666, 0.3151, 0.9501], ["O", 0.498, 0.5166, 0.652], ["O", 0.9365, 0.3003, 0.9139], ["O", 0.9789, 0.6668, 0.702], ["O", 0.5325, 0.2806, 0.8052], ["O", 0.6103, 0.2196, 0.7532], ["Be", 0.514, 0.9835, 0.9192], ["O", 0.5109, 0.1445, 0.863], ["O", 0.4786, 0.6576, 0.7596], ["Be", 0.8249, 0.8199, 0.6634], ["Be", 0.3816, 0.2706, 0.7895], ["Be", 0.0025, 0.6844, 0.6652], ["O", 0.6296, 0.9953, 0.7593], ["O", 0.6662, 0.8162, 0.6535], ["Ta", 0.6686, 0.2731, 0.8384], ["O", 0.828, 0.1602, 0.6522], ["O", 0.0441, 0.4711, 0.8033], ["O", 0.9222, 0.1614, 0.7064], ["Be", 0.4952, 0.1591, 0.9031], ["Be", 0.826, 0.2335, 0.7144], ["O", 0.9985, 0.0261, 0.9628], ["Be", 0.2096, 0.0707, 0.7329], ["O", 0.8337, 0.6286, 0.9622], ["O", 0.795, 0.8298, 0.7536], ["O", 0.6756, 0.3316, 0.9642], ["Be", 0.4948, 0.7645, 0.9475], ["Ta", 0.0411, 0.5407, 0.9013], ["Be", 0.3839, 0.2958, 0.8911], ["O", 0.3611, 0.0875, 0.7136], ["O", 0.3196, 0.5658, 0.7036], ["O", 0.3489, 0.6548, 0.9626], ["O", 0.1415, 0.359, 0.9635], ["Ta", 0.6421, 0.8316, 0.7707], ["O", 0.1978, 0.5014, 0.9137], ["O", 0.5168, 0.0327, 0.9655], ["O", 0.1389, 0.8146, 0.6521], ["Ta", 0.4897, 0.0298, 0.7276], ["Ta", 0.0298, 0.1449, 0.678], ["O", 0.359, 0.4236, 0.8859], ["O", 0.1104, 0.3244, 0.8628], ["Be", 0.4713, 0.324, 0.9475], ["O", 0.8446, 0.6874, 0.6513], ["O", 0.4679, 0.8561, 0.7077], ["O", 0.2901, 0.1654, 0.8696], ["O", 0.8563, 0.2475, 0.7512], ["Ta", 0.3303, 0.4304, 0.8427], ["O", 0.3315, 0.1761, 0.6547], ["Be", 0.0707, 0.0621, 0.9329], ["Ta", 0.2015, 0.9272, 0.7864], ["Be", 0.6993, 0.9112, 0.9293], ["Be", 0.1439, 0.073, 0.8877], ["O", 0.8818, 0.3888, 0.7012], ["O", 0.3546, 0.9382, 0.7619], ["O", 0.6975, 0.3157, 0.6528], ["O", 0.808, 0.4809, 0.7945], ["O", 0.2694, 0.2835, 0.8116], ["O", 0.7579, 0.563, 0.7411], ["Be", 0.8684, 0.1637, 0.8139], ["Be", 0.3338, 0.1936, 0.6889], ["O", 0.5754, 0.6316, 0.7037], ["Ta", 0.9055, 0.7653, 0.727], ["O", 0.8362, 0.4599, 0.9128], ["O", 0.8724, 0.8579, 0.6969], ["O", 0.4826, 0.2909, 0.914], ["O", 0.3474, 0.6836, 0.6502], ["Be", 0.6678, 0.1808, 0.953], ["O", 0.9662, 0.982, 0.6499], ["O", 0.0189, 0.5307, 0.751], ["O", 0.816, 0.0073, 0.9076], ["O", 0.0391, 0.9788, 0.804], ["O", 0.6535, 0.8298, 0.9619], ["O", 0.4776, 0.4592, 0.9626], ["O", 0.0549, 0.557, 0.8606], ["O", 0.8439, 0.0699, 0.8416], ["Be", 0.6681, 0.1352, 0.6658], ["O", 0.6396, 0.1582, 0.9171], ["O", 0.9724, 0.4698, 0.9622], ["O", 0.5302, 0.0073, 0.6517], ["O", 0.208, 0.3892, 0.7492], ["O", 0.073, 0.7348, 0.7921], ["O", 0.1398, 0.3083, 0.6534], ["O", 0.1224, 0.9757, 0.915], ["Be", 0.1289, 0.155, 0.7946], ["O", 0.8187, 0.182, 0.9646], ["Be", 0.7841, 0.2924, 0.9029], ["Be", 0.1958, 0.3658, 0.8963], ["Be", 0.6825, 0.5699, 0.8453], ["Ta", 0.932, 0.1585, 0.8818], ["O", 0.5381, 0.856, 0.9194], ["Be", 0.3536, 0.0923, 0.8503], ["Ta", 0.6539, 0.4036, 0.7683], ["O", 0.2159, 0.8819, 0.9623], ["O", 0.0029, 0.2018, 0.7931], ["Ta", 0.4749, 0.7225, 0.6816], ["O", 0.1099, 0.1952, 0.9088], ["O", 0.2873, 0.5693, 0.8318], ["O", 0.0866, 0.9051, 0.7427], ["Be", 0.2413, 0.5052, 0.9465], ["Be", 0.1271, 0.5298, 0.834], ["O", 0.3642, 0.1708, 0.9644], ["Be", 0.5279, 0.4911, 0.683], ["Be", 0.7126, 0.1633, 0.7705], ["O", 0.4296, 0.3638, 0.7041], ["O", 0.5267, 0.5253, 0.8357], ["O", 0.7071, 0.4445, 0.8537], ["O", 0.7988, 0.2526, 0.8674]]}, "definitions": "The barrier for holes is the channel's valence edge less the insulator's, and that for electrons is the insulator's conduction edge less the channel's. By our own rule, the glass's valence edge passes over one filled level for every 20 anions, which in oxides usually puts it 0.2 to 0.7 eV under the highest, and with nitrogen can put it further. Its conduction edge passes over up to as many empty levels that are spread over fewer than ten atoms.", "run_times": ["r²SCAN and HSE06 on the channel's crystal (8 atoms): 8 s on 16 vCPUs (Intel Xeon).", "melt, quench and vibrations of the glass with PET-MAD, 6 runs (130 atoms): 1,464 to 1,588 s each on 4 vCPUs (Intel Xeon).", "r²SCAN relaxation of the glass in the DFT code, 6 runs (130 atoms): 190 to 604 s each on 16 vCPUs (AMD EPYC, Intel Xeon).", "levels of the glass in the DFT code, once with HSE06 and twice with dielectric-dependent PBE0, 6 runs (130 atoms): 199 to 455 s each on 16 vCPUs (AMD EPYC, Intel Xeon).", "melt and quench of the insulator on the channel with PET-MAD, 10 runs (295 atoms): 1,295 to 3,525 s each on 16 vCPUs (AMD EPYC, Intel Xeon).", "r²SCAN relaxation of the stack in the DFT code, 10 runs (391 atoms): 182 to 538 s each on 16 vCPUs (AMD EPYC, Intel Xeon)."]}